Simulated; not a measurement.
{"material": "Fe(110) on MoO₂(100) (tugarinovite structure)", "family": "metal films on metallic oxides", "design": {"metal": "Fe(110)", "substrate": "MoO2(100)"}, "interface": "Fe(110) on MoO₂(100) (tugarinovite structure)", "metal_structure": "bcc", "model": "A clean film on a clean face, at 0 K. It is strained to a common cell with at least six of its atoms to a layer, and never to a smaller one or a multiple of that, even where the two lattices match, so it usually meets the face at many different sites. The work of adhesion is the work to part them, or twice the metal's surface energy if that is less. The contact angle follows from it by the Young–Dupré equation.", "method": "r²SCAN+rVV10 with PAW at 450 eV, in the DFT code. The learned potential PET-MAD searched for the face's reconstruction and the film's placing, and DFT relaxed the lowest that it found, with the ceramic's lower half held and the film's outer layers rigid. There is no dipole correction. Each material's crystal and surface energy, and an insulator's band edges, were calculated once beforehand, and aren't among this design's timed runs.", "check_against_measurements": {"summary": "No measurement of wetting was found for these crystals, so the values are unchecked. On insulating oxides and halides, the same method's changes were 0.73 J/m² off, against 0.84 for predicting none.", "properties": {}}, "known_limit": "The work to part is the strained film's, while the metal's surface energy is the unstrained one. The contact angle, the cap on the work of adhesion and any interface energy therefore mix the two, and may be biased where the strain changes the film's area by over 5%, as it does in this cell. The size of that bias wasn't calculated. There is no Hubbard U, and no spin unless the metal is a magnet, so the oxide's metal ions at the cut face may be poorly described.", "warnings": ["PET-MAD has no spin and distorts iron films, so this placing is little better than random. A defect left in the film can lower the work by about 0.25 J/m².", "The pair was screened for reactions by a potential with no spin, which can miss this metal's."], "work_of_adhesion_J_per_m2": 2.49, "work_to_part_J_per_m2": 2.49, "work_to_part_before_sides_relax_J_per_m2": 3.26, "work_to_part_by_PET_MAD_J_per_m2": 2.56, "given_back_as_sides_relax_J_per_m2": {"film": 0.1, "ceramic": 0.66}, "contact_angle_degrees": 97, "metal_surface_energy_J_per_m2": 2.84, "ceramic_surface_energy_mean_of_both_faces_J_per_m2": 1.7, "first_layer_above_highest_ceramic_atom_angstrom": 1.58, "first_layer_to_nearest_ceramic_atom": {"Fe–O": {"least_angstrom": 1.85, "mean_angstrom": 2.33, "film_atoms": 9, "film_atoms_near_the_least": 6, "near_means_within_angstrom": 0.35}, "Fe–Mo": {"least_angstrom": 2.63, "mean_angstrom": 2.85, "film_atoms": 9, "film_atoms_near_the_least": 6, "near_means_within_angstrom": 0.35}}, "in_the_top_angstrom_of_a_cell_of_the_bare_face": "2 O and 2 Mo", "area_angstrom2": 54.7, "film_principal_strains": [0.0476, 0.0072], "angle_as_laid_between_film_shortest_in_plane_bond_and_face_shortest_repeat_degrees": 30.0, "k_mesh": [5, 2, 1], "crystals": ["MoO₂ is indexed in P21/c, with a = 5.522 Å, b = 4.864 Å, c = 5.625 Å, β = 120.2°, as DFT relaxed it. It started from the Materials Project's entry mp-559140, which PET-MAD relaxed first."], "structure_relaxed_by_PET_MAD": {"cell_angstrom": [[4.864, 0.0, 0.0], [0.0, 11.25, 0.0], [0.0, 0.0, 26.567]], "elements": ["O", "O", "O", "O", "Mo", "Mo", "Mo", "Mo", "O", "O", "O", "O", "O", "O", "O", "O", "Mo", "Mo", "Mo", "Mo", "O", "O", "O", "O", "O", "O", "O", "O", "Mo", "Mo", "Mo", "Mo", "O", "O", "O", "O", "O", "O", "O", "O", "Mo", "Mo", "Mo", "Mo", "O", "O", "O", "O", "Fe", "Fe", "Fe", "Fe", "Fe", "Fe", "Fe", "Fe", "Fe", "Fe", "Fe", "Fe", "Fe", "Fe", "Fe", "Fe", "Fe", "Fe", "Fe", "Fe", "Fe", "Fe", "Fe", "Fe", "Fe", "Fe", "Fe", "Fe", "Fe", "Fe", "Fe", "Fe", "Fe", "Fe", "Fe", "Fe"], "positions_angstrom": [[1.348, 2.103, 5.5], [1.348, 7.728, 5.5], [1.083, 4.915, 5.5], [1.083, 10.54, 5.5], [2.281, 3.724, 6.249], [2.281, 9.349, 6.249], [0.151, 0.911, 6.249], [0.151, 6.536, 6.249], [3.79, 2.448, 6.699], [3.79, 8.073, 6.699], [3.506, 5.261, 6.699], [3.506, 10.886, 6.699], [1.37, 3.286, 7.858], [1.37, 8.911, 7.858], [1.062, 0.473, 7.859], [1.062, 6.098, 7.859], [2.506, 4.856, 8.401], [2.506, 10.482, 8.401], [4.79, 2.043, 8.402], [4.79, 7.669, 8.402], [3.911, 3.716, 9.159], [3.911, 9.342, 9.159], [3.384, 0.904, 9.159], [3.384, 6.529, 9.159], [1.482, 4.878, 10.21], [1.473, 10.513, 10.206], [0.938, 2.079, 10.205], [0.959, 7.695, 10.2], [2.389, 0.976, 10.996], [2.403, 6.585, 10.99], [0.022, 3.796, 11.02], [0.034, 9.402, 11.007], [3.843, 5.38, 11.534], [3.807, 10.96, 11.552], [3.449, 2.55, 11.497], [3.5, 8.136, 11.575], [1.39, 0.531, 12.606], [1.405, 6.134, 12.606], [0.992, 3.333, 12.641], [1.05, 8.974, 12.618], [2.438, 2.152, 13.288], [2.431, 7.762, 13.293], [4.884, 4.98, 13.332], [4.871, 10.602, 13.273], [3.87, 0.957, 13.813], [3.993, 6.685, 14.065], [3.369, 3.819, 13.689], [3.405, 9.383, 14.045], [6.16, 13.714, 15.642], [3.944, 12.407, 15.636], [6.311, 11.381, 15.518], [5.667, 16.099, 15.758], [3.295, 15.26, 15.475], [5.219, 18.554, 15.512], [7.468, 17.709, 15.389], [4.494, 21.003, 15.617], [6.842, 20.325, 15.368], [7.203, 12.707, 17.313], [5.122, 11.328, 17.339], [2.782, 10.347, 17.228], [6.842, 15.124, 17.361], [4.47, 14.168, 17.211], [6.259, 17.639, 17.36], [3.935, 16.673, 17.238], [5.717, 20.055, 17.312], [3.326, 19.17, 17.172], [6.106, 13.848, 19.049], [3.944, 12.598, 19.049], [6.646, 11.348, 19.049], [5.566, 16.348, 19.049], [3.404, 15.098, 19.049], [5.025, 18.848, 19.049], [7.727, 17.598, 19.049], [4.485, 21.348, 19.049], [7.187, 20.098, 19.049], [7.457, 13.223, 21.067], [5.295, 11.973, 21.067], [3.134, 10.723, 21.067], [6.917, 15.723, 21.067], [4.755, 14.473, 21.067], [6.376, 18.223, 21.067], [4.214, 16.973, 21.067], [5.836, 20.723, 21.067], [3.674, 19.473, 21.067]]}, "structure_relaxed_by_DFT": {"cell_angstrom": [[4.864, 0.0, 0.0], [0.0, 11.25, 0.0], [0.0, 0.0, 26.567]], "elements": ["O", "O", "O", "O", "Mo", "Mo", "Mo", "Mo", "O", "O", "O", "O", "O", "O", "O", "O", "Mo", "Mo", "Mo", "Mo", "O", "O", "O", "O", "O", "O", "O", "O", "Mo", "Mo", "Mo", "Mo", "O", "O", "O", "O", "O", "O", "O", "O", "Mo", "Mo", "Mo", "Mo", "O", "O", "O", "O", "Fe", "Fe", "Fe", "Fe", "Fe", "Fe", "Fe", "Fe", "Fe", "Fe", "Fe", "Fe", "Fe", "Fe", "Fe", "Fe", "Fe", "Fe", "Fe", "Fe", "Fe", "Fe", "Fe", "Fe", "Fe", "Fe", "Fe", "Fe", "Fe", "Fe", "Fe", "Fe", "Fe", "Fe", "Fe", "Fe"], "positions_angstrom": [[1.348, 2.103, 5.5], [1.348, 7.728, 5.5], [1.083, 4.915, 5.5], [1.083, 10.54, 5.5], [2.281, 3.724, 6.249], [2.281, 9.349, 6.249], [0.151, 0.911, 6.249], [0.151, 6.536, 6.249], [3.79, 2.448, 6.699], [3.79, 8.073, 6.699], [3.506, 5.261, 6.699], [3.506, 10.886, 6.699], [1.37, 3.286, 7.858], [1.37, 8.911, 7.858], [1.062, 0.473, 7.859], [1.062, 6.098, 7.859], [2.506, 4.856, 8.401], [2.506, 10.482, 8.401], [4.79, 2.043, 8.402], [4.79, 7.669, 8.402], [3.911, 3.716, 9.159], [3.911, 9.342, 9.159], [3.384, 0.904, 9.159], [3.384, 6.529, 9.159], [1.499, 4.87, 10.216], [1.494, 10.506, 10.208], [0.924, 2.064, 10.21], [0.939, 7.689, 10.213], [2.397, 0.957, 10.976], [2.402, 6.566, 10.992], [0.024, 3.764, 10.998], [0.038, 9.386, 10.977], [3.858, 5.377, 11.542], [3.822, 10.971, 11.522], [3.43, 2.554, 11.505], [3.474, 8.162, 11.564], [1.407, 0.522, 12.634], [1.414, 6.124, 12.651], [0.986, 3.301, 12.657], [1.05, 8.97, 12.637], [2.46, 2.129, 13.272], [2.437, 7.739, 13.224], [4.856, 4.915, 13.268], [4.865, 10.57, 13.206], [3.917, 0.968, 13.802], [3.909, 6.611, 14.028], [3.336, 3.835, 13.771], [3.42, 9.377, 14.07], [6.026, 13.755, 15.68], [3.829, 12.486, 15.646], [6.483, 11.316, 15.638], [5.592, 16.171, 15.837], [3.397, 14.991, 15.62], [5.108, 18.577, 15.498], [7.641, 17.557, 15.631], [4.485, 21.079, 15.701], [7.034, 20.136, 15.636], [7.392, 13.103, 17.639], [5.214, 11.839, 17.618], [3.058, 10.612, 17.596], [6.901, 15.596, 17.673], [4.7, 14.361, 17.651], [6.341, 18.124, 17.613], [4.159, 16.885, 17.629], [5.79, 20.598, 17.647], [3.643, 19.361, 17.577], [6.046, 13.718, 19.607], [3.884, 12.468, 19.607], [6.586, 11.218, 19.607], [5.506, 16.218, 19.607], [3.344, 14.968, 19.607], [4.965, 18.718, 19.607], [7.667, 17.468, 19.607], [4.425, 21.218, 19.607], [7.127, 19.968, 19.607], [7.397, 13.093, 21.626], [5.235, 11.843, 21.626], [3.074, 10.593, 21.626], [6.857, 15.593, 21.626], [4.695, 14.343, 21.626], [6.316, 18.093, 21.626], [4.154, 16.843, 21.626], [5.776, 20.593, 21.626], [3.614, 19.343, 21.626]]}, "run_times": ["search of a film's placings with PET-MAD (84 atoms): 107 s on 16 vCPUs (AMD EPYC).", "r²SCAN+rVV10 relaxation of a slab, 6 runs (36 to 84 atoms): 56 to 1,447 s each on 16 vCPUs (AMD EPYC).", "r²SCAN+rVV10 relaxation of a slab (48 atoms): 893 s on 16 vCPUs (AMD EPYC)."]}